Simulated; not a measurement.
{"formula": "Au3In", "space_group": "Pm-3m", "property": "relaxed structure and formation energy", "method": {"name": "r²SCAN", "program": "dft", "known_error": "On alloys and other crystals with few anions or none in our tests, it missed measured formation enthalpies by 0.05 eV per atom and volumes by 1.5% on average. Its competing phases and elements may have used any of our builds. Put on one zero, their energies agreed within 0.13 meV per atom in nine of ten, but about one magnetic run in fifty ended in another state."}, "notes": ["A learned potential took the relaxation's first steps, and DFT finished it. No distortion of lower symmetry was looked for, except any that an order of spins or orbitals brings, so the crystal may be unstable against one.", "The values with spin–orbit coupling rest on a further run, with no atom moved. All the others leave it out.", "The hull is built from a list of measured and predicted phases of these elements, in the same method. Most of those were relaxed by a learned potential and then loosely by DFT, which in a few left the potential's cell as it was.", "In our tests the cohesive energies of 22 transition metals missed by 0.4 eV per atom on average, and a compound carries its elements' errors in proportion.", "The states at the Fermi level are averaged over about 0.1 eV.", "The formation energy is relative to fcc Au and tetragonal In."], "values": {"formation_energy_eV_per_atom": -0.116, "energy_above_hull_meV_per_atom": 25, "cohesive_energy_eV_per_atom": 3.28, "band_gap_eV": 0.0, "states_at_fermi_level_per_eV_per_atom": 0.3, "unenhanced_sommerfeld_coefficient_mJ_per_K2_per_mol_of_atoms": 0.7, "density_g_per_cm3": 15.93, "volume_Å3_per_atom": 18.4, "magnetic_order": "none", "formation_energy_with_spin_orbit_eV_per_atom": -0.115, "band_gap_with_spin_orbit_eV": 0.0, "states_at_fermi_level_with_spin_orbit_per_eV_per_atom": 0.3, "dimensions_of_bonding": 3, "is_polar": false, "nearest_neighbours_Å": {"Au–Au": 2.96, "Au–In": 2.96}, "neighbours": {"Au": "8 Au at 2.96 Å and 4 In at 2.96 Å [cuboctahedron]", "In": "12 Au at 2.96 Å [cuboctahedron]"}, "lowest_mixture_of_other_formulas": [{"formula": "Au10In3", "space_group": "P6_3/m", "share_of_atoms": 0.929, "formation_energy_eV_per_atom": -0.131, "structure_is_from": "the Materials Project"}, {"formula": "AuIn", "space_group": "Cmcm", "share_of_atoms": 0.071, "formation_energy_eV_per_atom": -0.28, "structure_is_from": "our own calculations"}], "energy_above_that_mixture_meV_per_atom": 25}, "measured": ["Measured on InAu3 (Pmmn): volume 17.98 Å³/atom (diffraction)."], "structure": {"cell": {"a": 4.19}, "sites": [["Au", "3c", 0, 0.5, 0.5], ["In", "1a", 0, 0, 0]], "relaxed_in": "r²SCAN", "before_relaxation": {"source": "a calculated one from the Alexandria database", "space_group": "Pm-3m", "cell": {"a": 4.231}, "sites": [["Au", "3c", 0, 0.5, 0.5], ["In", "1a", 0, 0, 0]]}}, "notes_on_the_results": {"notes": ["Another structure of this formula, a measured one (COD 1510500) in space group Pmmn, lies 24 meV per atom below the crystal. That structure has a formation energy of −0.140 eV per atom and 18.4 Å³ per atom, and is listed with 8 atoms in its primitive cell. On its own mesh of k-points, that structure's gap is zero in r²SCAN.", "The relaxed crystal is itself among the listed phases, one built by analogy with a form of Ag₃In.", "No lower state came from starting with parallel spins."]}, "run_times": {"relaxation_and_ground_state": ["The learned potential PET-MAD, first guess at the structure, which DFT may not use (4 atoms): 13 s on 4 vCPUs (AMD EPYC).", "r²SCAN single point, 4 runs (4 atoms): from 6 s (128 k-points, spin-polarised) to 9 s (500 k-points, light settings) on 4 vCPUs (Intel Xeon), summing to 30 s.", "r²SCAN relaxation, 2 runs (4 atoms): 8 s (500 k-points, 4 steps) and 23 s (2,916 k-points, 5 steps) on 4 vCPUs.", "r²SCAN single point with band energies (4 atoms, 686 k-points, bands at 118 k-points): 10 s on 4 vCPUs (Intel Xeon).", "r²SCAN single point with density of states (4 atoms, 2,048 k-points): 11 s on 4 vCPUs (Intel Xeon).", "r²SCAN+SOC single point with density of states (4 atoms, 2,048 k-points): 5 s on 16 vCPUs (AMD EPYC).", "Together these used 7.7 vCPU-minutes."]}}